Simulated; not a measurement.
{"formula": "La2Au3Al4Sb", "space_group": "P-4m2", "property": "electric field gradients and quadrupole couplings", "method": {"name": "r²SCAN", "program": "dft", "known_error": "These runs use's own PAW data, which differ from the ground state's."}, "notes": ["The gradients are for atoms at rest. Vzz is the tensor's principal value of largest size. A coupling is the size of eQVzz/h, for the isotope's tabulated quadrupole moment Q (Stone, IAEA, INDC(NDS)-0833, 2021). A site's number counts its element's sites in the structure's order.", "Spin–orbit coupling is left out, which can move the gradients at and beside Au and Sb. In our tests it moved some heavy elements' by next to nothing, and Bi's in Bi₂Se₃ by over half."], "caution": "Some of these results are doubtful; see the notes after them.", "structure": {"cell": {"a": 4.522, "c": 10.535}, "sites": [["La", "2g", 0, 0.5, 0.256], ["Au", "1a", 0, 0, 0], ["Au", "2g", 0, 0.5, 0.6225], ["Al", "1c", 0.5, 0.5, 0.5], ["Al", "1d", 0, 0, 0.5], ["Al", "2g", 0, 0.5, 0.856], ["Sb", "1b", 0.5, 0.5, 0]], "relaxed_in": "r²SCAN", "starting_structure": "a calculated one from the Alexandria database"}, "values": {"sites": {"La": {"Vzz_1e21_V_per_m2": -6.26, "asymmetry": 0.88, "isotope": "139La", "quadrupole_coupling_size_MHz": 31.2, "highest_NQR_line_MHz": 6.13}, "Au1": {"Vzz_1e21_V_per_m2": -29.1, "asymmetry": 0.0, "Vzz_axis": "along c", "isotope": "197Au", "quadrupole_coupling_size_MHz": 385, "highest_NQR_line_MHz": 193}, "Au2": {"Vzz_1e21_V_per_m2": 5.08, "asymmetry": 0.13, "Vzz_axis": "along c (towards a neighbouring Al)", "isotope": "197Au", "quadrupole_coupling_size_MHz": 67.2, "highest_NQR_line_MHz": 33.7}, "Al1": {"Vzz_1e21_V_per_m2": -0.86, "asymmetry": 0.0, "isotope": "27Al", "quadrupole_coupling_size_MHz": 3.04, "highest_NQR_line_MHz": 0.912}, "Al2": {"Vzz_1e21_V_per_m2": -1.14, "asymmetry": 0.0, "isotope": "27Al", "quadrupole_coupling_size_MHz": 4.03, "highest_NQR_line_MHz": 1.21}, "Al3": {"Vzz_1e21_V_per_m2": 1.96, "asymmetry": 0.35, "isotope": "27Al", "quadrupole_coupling_size_MHz": 6.94, "highest_NQR_line_MHz": 2.04}, "Sb": {"Vzz_1e21_V_per_m2": -18.0, "asymmetry": 0.0, "isotope": "121Sb", "quadrupole_coupling_size_MHz": 236, "highest_NQR_line_MHz": 70.8}}}, "ground_state": {"method": "r²SCAN", "program": "dft", "energy_above_hull_meV_per_atom": 115, "magnetic_order": "none"}, "notes_on_the_results": {"notes": ["By Löwdin's projections in the DFT code, Au1's d orbitals hold 9.60 electrons, and dxy + dx²−y² − (dxz + dyz)/2 − dz² is +0.02, with z along the axis of Vzz; Au2's d orbitals hold 9.52 electrons, and dxy + dx²−y² − (dxz + dyz)/2 − dz² is 0.00, with z along the axis of Vzz. These counts move charge from anions to cations, so they compare only between sites with like neighbours, and to about 0.03 electron. A positive imbalance makes Vzz more positive, but uneven p orbitals, which aren't counted, often outweigh it.", "The gradient at Au1 and Au2 is less sure than the known error says. Those of linear gold(I) were 11 to 38% too small, and those of square-planar gold(III) up to 1.9 mm/s off, most of all where the measured one is near zero.", "At La, Al1, Al2, Al3 and Sb, a coarser mesh of k-points may change the gradient by up to a quarter, or by 0.04 × 10²¹ V/m² where it is small.", "Where the asymmetry is near 1, Vzz's sign and axis say little."]}, "run_times": {"this_property": ["r²SCAN single point with electric field gradients (10 atoms, 1,960 k-points): 2.5 min on 4 vCPUs (Intel Xeon).", "r²SCAN single point with electric field gradients on a coarser k-mesh as a check (10 atoms, 864 k-points): 62 s on 4 vCPUs (Intel Xeon).", "r²SCAN single point (10 atoms, 384 k-points): 27 s on 4 vCPUs (AMD EPYC).", "Together these used 16 vCPU-minutes."]}}